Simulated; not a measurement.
{"formula": "Bi4Ge3O12", "space_group": "I-43d", "property": "surface energy and band edges", "of": {"face": "(2 1 1)", "terminations": ["Bi, with O at 0.21 Å and Bi at 0.66 Å beneath it as cut", "O, with Bi at 0.17 Å beneath it as cut"]}, "method": {"name": "r²SCAN on a slab", "program": "dft"}, "notes": ["The cut isn't flat, but goes round some atoms.", "The cut breaks 14.7 Bi–O (2.18 to 2.61 Å) bonds per nm², for the two new faces together.", "The slab's two sides differ, so its energy and stress are their means, and any pair of numbers is in the order of the terminations.", "The slab is bare and stoichiometric. A learned potential (PET-OMat) chose its cut.", "The values leave out spin–orbit coupling.", "The remaining notes are on the crystal's structure and ground state.", "With spin–orbit coupling a gap in r²SCAN is usually too narrow, so it needn't be nearer the real one than the gap without."], "caution": "Some of these results are doubtful; see the notes after them.", "values": {"mean_surface_energy_J_per_m2": null, "ionisation_energy_eV": null, "electron_affinity_eV": null}, "structure": {"cell": {"a": 10.543}, "sites": [["Bi", "16c", 0.0865, 0.0865, 0.0865], ["Ge", "12a", 0.375, 0, 0.25], ["O", "48e", 0.0383, 0.1237, 0.6804]], "relaxed_in": "r²SCAN", "starting_structure": "a measured one from the Crystallography Open Database", "slab": {"atoms": 190, "thickness_A": 21.5, "surface_cell": {"a": 9.13, "b": 14.91, "gamma": 90.0}}}, "ground_state": {"method": "r²SCAN", "program": "dft", "energy_above_hull_meV_per_atom": 0, "magnetic_order": "none"}, "notes_on_the_results": {"notes": ["As cut, the slab has an electric field inside, from a polar cut or from charge that passes between its sides, and it wasn't relaxed. Another termination of this face needn't have one. Such a field tilts a slab's levels, and makes its energy depend on its thickness. So its figures are unreliable, and none is given as a value.", "The remaining notes are on the crystal's structure and ground state.", "The ground state's band edges weren't searched for again with spin–orbit coupling, so its gap with that may be too wide.", "Without spin–orbit coupling, a wide gap in r²SCAN of an oxide of Bi is typically within about 10% of the measured edge of absorption."], "on_the_method": {"known_error": "None applies, since it gives no value."}}, "run_times": {"this_property": ["The learned potential PET-OMat, first guess at the structure, which DFT may not use (38 atoms): 11 s on 4 vCPUs (Intel Xeon).", "The learned potential PET-OMat, screening and relaxations of candidate slabs, 6 runs: from 7 s (at most 128 atoms) to 6.9 min (at most 200 atoms, 5 faces) on 16 vCPUs, summing to 21 min.", "r²SCAN relaxation in a fixed cell, 7 runs (cell with vacuum): from 71 s (76 atoms, 4 k-points, 8 steps) to 3.1 min (152 atoms, 2 k-points, 10 steps) on 16 vCPUs (AMD EPYC), summing to 14 min.", "r²SCAN single point, 16 runs: from 26 s (76 atoms, 4 k-points, cell with vacuum) to 13 min (190 atoms, 24 k-points, cell with vacuum) on 16 vCPUs (AMD EPYC), summing to 43 min.", "r²SCAN single point, 5 runs (38 atoms): from 28 s (20 k-points) to 2.5 min (66 k-points) on 4 vCPUs (AMD EPYC), summing to 5.7 min.", "r²SCAN single point, 2 runs (228 atoms, 24 k-points, cell with vacuum): 25 to 29 min each on 32 vCPUs (Intel Xeon).", "r²SCAN single point with band energies, 3 runs (114 atoms, cell with vacuum): from 2.3 min (4 k-points, bands at 12 k-points) to 3.9 min (9 k-points, bands at 14 k-points) on 16 vCPUs (AMD EPYC), summing to 8.6 min.", "r²SCAN single point with band energies, 2 runs (38 atoms, bands at 1 k-point): 15 s (2×2×2 k-mesh) and 23 s (3×3×3 k-mesh) on 4 vCPUs (AMD EPYC).", "HSE06 single point with band energies (38 atoms, 2×2×2 k-mesh, bands at 2 k-points): 55 s on 16 vCPUs (AMD EPYC).", "HSE06 single point, 3 runs (76 atoms, 4 k-points, cell with vacuum): 21 to 34 min each on 32 vCPUs (AMD EPYC), summing to 82 min.", "Together these used 96 vCPU-hours.", "These runs were for 6 cuts of its faces together."]}}